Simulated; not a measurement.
{"formula": "BaSrIrCu", "space_group": "R3m", "property": "Mössbauer parameters", "of": {"nucleus": "193Ir"}, "method": {"name": "r²SCAN+rVV10", "program": "dft", "known_error": "These runs use's own PAW data, which differ from the ground state's."}, "notes": ["Spin–orbit coupling is left out, which can move the gradients at and beside Ir. In our tests it moved some heavy elements' by next to nothing, and Bi's in Bi₂Se₃ by over half."], "structure": {"cell": {"a": 4.301, "c": 24.176}, "sites": [["Ba", "3a", 0, 0, 0], ["Sr", "3a", 0, 0, 0.1642], ["Ir", "3a", 0, 0, 0.7509], ["Cu", "3a", 0, 0, 0.4196]], "relaxed_in": "r²SCAN+rVV10", "starting_structure": "a calculated one from the Alexandria database"}, "values": {"sites": {"Ir": {"isomer_shift_mm_per_s": 1.82, "quadrupole_splitting_mm_per_s": 2.59, "Vzz_1e21_V_per_m2": 16.8, "asymmetry": 0, "Vzz_axis": "along c"}}}, "ground_state": {"method": "r²SCAN+rVV10", "program": "dft", "energy_above_hull_meV_per_atom": 27, "magnetic_order": "none"}, "notes_on_the_results": {"notes": ["The parameters are for atoms at rest. Velocities are for the γ ray of 73 keV. The splitting has the sign of eQVzz, for the ground level's tabulated quadrupole moment Q of +751 mb (Stone, IAEA, INDC(NDS)-0833, 2021).", "By Löwdin's projections in the DFT code, Ir's d orbitals hold 8.35 electrons, and dxy + dx²−y² − (dxz + dyz)/2 − dz² is −0.14, with z along the axis of Vzz. These counts move charge from anions to cations, so they compare only between sites with like neighbours, and to about 0.03 electron. A positive imbalance makes Vzz more positive, but uneven p orbitals, which aren't counted, often outweigh it.", "The isomer shift is against Ir metal, from the density at the nucleus by a straight line that is fitted to the measured shifts of 7 sites. So few sites make the known error itself unsure, and five of them are complex ions, which we calculated in salts of our own choice."]}, "run_times": {"this_property": ["r²SCAN+rVV10 single point with electric field gradients (4 atoms, 8,788 k-points): 5.3 min on 4 vCPUs (Intel Xeon).", "r²SCAN+rVV10 single point with electric field gradients on a coarser k-mesh as a check (4 atoms, 3,200 k-points): 85 s on 4 vCPUs (Intel Xeon).", "r²SCAN+rVV10 single point (4 atoms, 2,048 k-points): 30 s on 4 vCPUs (AMD EPYC).", "Together these used 29 vCPU-minutes."]}}